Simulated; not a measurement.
{"reaction": "[WO(OH)₄(H₂O)]⁻ + H⁺ + e⁻ ⇌ [W(OH)₅(H₂O)]⁻", "what": "Reduction of W(V) with only water's ligands, at a net charge of −1, to W(IV), with a proton for each electron", "about": "An equilibrium in water at 25 °C and infinite dilution, of the sort that decides what wet etches, cleans and polishes dissolve and keep in solution. A complex here has one central atom, and is given in its lowest form found, with whatever number of bound waters that has. Ions and ligands are crossed to fill series, so many of these species would really precipitate, polymerise or react further, or form too slowly to be seen, and none of that is considered.", "series": ["Reduction of M(V) with only water's ligands, at a net charge of −1, to M(IV), with a proton for each electron", "Reduction of W(V) with only water's ligands, at a net charge of q, to W(IV), with a proton for each electron"], "method": {"solvent": "There are two models of the water, both inside a continuum. The fuller one gives each solute 12 explicit outer waters, beyond any that are bound to its centre. The other has no outer waters. The continuum has no hydrogen bonds, and hydrates small or highly charged ions too weakly, so without outer waters a reaction that neutralises charge is often too favourable by many powers of ten.", "structures": "The learned potential OrbMol-v2, with a cheap continuum and corrections from DFT, searched the number of bound waters, the donors, the protons' places, the shape and the conformation. The lowest forms were then relaxed in B3LYP-D4 by PySCF, in C-PCM water with SMD's radii, with def2-SVP on H to F, def2-TZVP on heavier atoms (less the main groups' f functions), and diffuse functions on N, chalcogens and halogens. They were ranked by their free energy in ωB97M-V, the main method, less 8 kJ/mol for each bound water, which is our estimate of its gain from outer waters. The lowest was given outer waters, as were any close second and any likely form with one or two more bound waters, which may last only among outer ones. The lowest of those was then taken, by that method and the potential's vibrations, or by DFT's own where those were in doubt. It's used in every method. The model with no outer waters uses the form from which that cluster was begun, which needn't be its own lowest. Except under its clusters, a species is described below as it is with no outer waters.", "outer_waters": "The learned potential searched about 250 arrangements of the outer waters on that form, and B3LYP-D4 relaxed the whole of the likeliest cluster in which the solute keeps its protons and ligands. Its vibrations are from one-sided differences of DFT's forces, less the potential's estimate of their anharmonic error. A solute X has the chemical potential of X(H₂O)₁₂, less that of (H₂O)₁₂ at a twelfth of the liquid's concentration. One minimum so stands for the liquid's many arrangements. Bound waters may come off as it relaxes, which leaves more than 12 outer ones, and those further ones are subtracted at water's own chemical potential. The solute's conformation isn't searched again among the waters, so it may keep an inner hydrogen bond that they would really open. A free ligand, or an ion with only water's ligands, usually has the mean of two or three independent searches. Any CCSD(T) value with outer waters is ωB97M-V's, plus what CCSD(T) changes in the reaction without them, in which each proton is for this counted as H₃O⁺ less H₂O. There is none if a species has another form among the waters.", "free_energies": "All methods share the terms for nuclear motion: a rigid rotor with B3LYP-D4's unscaled harmonic vibrations, from differences of its forces, with Grimme's free-rotor entropy for modes under about 100 cm⁻¹. Small imaginary wavenumbers, which waters' nearly free turns often give, count as real. The terms include the spin's multiplicity and the symmetry number, which for a complex and its clusters is that of its donors on the nearest ideal polyhedron, halved if it's chiral and its ligand isn't. A linear complex has the whole molecule's, if that is larger. Other forms, conformers and orbital degeneracy aren't counted. Solutes are at 1 mol/L, and water is the pure liquid.", "stand_ins": "So it searched again, with a closed-shell element standing in for the centre, for the forms and outer waters of [WO(OH)₄(H₂O)]⁻, and for the forms and outer waters of [W(OH)₅(H₂O)]⁻. DFT relaxed both results with the real element, and the second was taken if it was clearly lower or a new form.", "energies": "Final energies are single points by PySCF, in the def2-TZVPD basis with density fitting, in SMD's continuum of water at 25 °C, with SMD18's radii for Br and I and at least 2 Å for each metal. Elements past Kr have def2's scalar-relativistic core potentials, and there is no other relativity, no spin–orbit coupling and no counterpoise correction. The second continuum is C-PCM, with 1.2 times the van der Waals radii (1.32 Å for H, and at least 2.4 Å for metals) and no surface tensions. The values in a vacuum are on the same structures. There most ions with two or more negative charges don't bind their last electrons, which only the basis holds in. Open shells are unrestricted. Several fillings of the centre's open shell were tried where its levels lie close.", "water": "With outer waters, a water molecule's chemical potential is the step from (H₂O)₁₂ to (H₂O)₁₃, by the means of about 16 searches of each. Without them, it's that of one molecule in the continuum, at 55.34 mol/L.", "electrons": "The electron is at the standard hydrogen electrode, with H₂ gas at 1 bar calculated in the same method.", "properties": "Charges, spins and Wiberg's bond orders are of ωB97M-V's orbitals in SMD, in intrinsic atomic orbitals that are built on the free atoms' Hartree–Fock orbitals. The frontier levels are that calculation's too, where the lowest empty one is often a diffuse state, and the dipole is about the centre of mass.", "tests": "Of 464 species that were searched again with twice the starts, 13 came out over 14 kJ/mol lower with outer waters, which is 2.5 powers of ten in a constant, and 13 as much higher. The largest fall was 25 kJ/mol. Of 925 searches of outer waters on ions that had several, 1 ended over 25 kJ/mol above their middle one, or the lower of two. Such a stray is left out, but wouldn't be noticed in a complex with a ligand, which nearly always has only one. In 189 reactions with no outer waters, ωB97M-V/def2-QZVPPD was 2.9 kJ/mol from the main method on average (4.2% of their free energies' mean size). In 189 reactions with no outer waters, ωB97M-V by Psi4 was 0.9 kJ/mol from the main method on average (1.3% of their free energies' mean size).", "runs": "The runs below include those on rival forms, whose warnings needn't apply to the forms that are used."}, "results": [{"model": "with 12 outer waters", "equation": "[WO(OH)₄(H₂O)]⁻ + H⁺ + e⁻ ⇌ [W(OH)₅(H₂O)]⁻", "known_error": "Against 76 potentials that were measured, or follow from measured constants, ωB97M-V's values with 12 outer waters were 0.20 V off on average (34% of their mean size), with a mean error of +0.12. The other methods' average misses were: PBE0-D3(BJ) 0.19, r²SCAN-D4 0.31, CCSD(T) 0.08 (on 12). Between like-charged cases that differ only in the ion or the ligand, the 104 changes were off by 35% of their measured mean size, and 96% of the 83 of 0.2 V or more had the right sign. Within one oxidation state, the 46 changes were off by 14% of their measured mean size, and 100% of the 35 of 0.2 V or more had the right sign. The check of ωB97M-V, whose marks were 0.3 V, 50% and 85%, was passed. For the 6 with this case's charges, the mean error was +0.17, with a standard deviation of 0.39. For the 47 with only water's ligands, the mean error was +0.14, with a standard deviation of 0.27. Too few have this ion to give an error for those.", "scatter": "Independent searches of one solute's outer waters scatter by about 6 kJ/mol, which here is a standard deviation of about 0.06 in the value.", "standard potential against the hydrogen electrode, in V": {"ωB97M-V": -0.94, "PBE0-D3(BJ)": -0.97, "r²SCAN-D4": -1.18}, "agreement": "The 3 methods agree in sign, and span 0.24, or 26% of ωB97M-V's value. They share the structures and the model of the water, whose errors aren't in that spread."}, {"model": "with no outer waters", "equation": "[WO(OH)₄(H₂O)]⁻ + H⁺ + e⁻ ⇌ [W(OH)₅(H₂O)]⁻", "known_error": "Against 76 potentials that were measured, or follow from measured constants, ωB97M-V's values with no outer waters were 0.47 V off on average (83% of their mean size), with a mean error of +0.43. The other methods' average misses were: PBE0-D3(BJ) 0.36, r²SCAN-D4 0.27, LC-ωPBE-D3(BJ) 0.44, CCSD(T) 0.29 (on 12). Between like-charged cases that differ only in the ion or the ligand, the 104 changes were off by 29% of their measured mean size, and 99% of the 83 of 0.2 V or more had the right sign. Within one oxidation state, the 46 changes were off by 18% of their measured mean size, and 100% of the 35 of 0.2 V or more had the right sign. The check of ωB97M-V, whose marks were 0.3 V, 50% and 85%, was missed. For the 6 with this case's charges, the mean error was +0.29, with a standard deviation of 0.45. For the 47 with only water's ligands, the mean error was +0.43, with a standard deviation of 0.37. Too few have this ion to give an error for those.", "standard potential against the hydrogen electrode, in V": {"ωB97M-V": -1.21, "PBE0-D3(BJ)": -1.31, "r²SCAN-D4": -1.51, "LC-ωPBE-D3(BJ)": -1.17}, "agreement": "The 4 methods agree in sign, and span 0.34, or 28% of ωB97M-V's value. They share the structures and the model of the water, whose errors aren't in that spread.", "in_another_continuum": {"ωB97M-V in C-PCM": -1.25}}], "change_per_unit_of_pH_V": -0.059, "species": [{"species": "[WO(OH)₄(H₂O)]⁻", "spin": "doublet", "spins_tried": ["doublet"], "ωB97M-V_⟨S²⟩": 0.754, "coordination_number": 6, "shape": "distorted octahedral", "opposite_each_other": ["H₂O and O", "OH and OH", "OH and OH"], "bonds_to_the_centre": [{"donor": "O", "B3LYP-D4_lengths_Å": [1.738], "ωB97M-V_bond_orders": [1.66]}, {"donor": "OH", "B3LYP-D4_lengths_Å": [2.0, 2.0, 2.002, 2.002], "ωB97M-V_bond_orders": [0.65, 0.65, 0.64, 0.65]}, {"donor": "H₂O", "B3LYP-D4_lengths_Å": [2.674], "ωB97M-V_bond_orders": [0.1]}], "ωB97M-V_charges_e": {"W": 1.89, "OH, on average": -0.54, "H₂O": 0.06, "O": -0.78}, "ωB97M-V_spin_on_the_centre": 0.96, "most_positive_proton": {"on": "O", "ωB97M-V_charge_e": 0.415, "B3LYP-D4_bond_length_Å": 0.97}, "ωB97M-V_levels_eV": {"highest filled": -7.235, "lowest empty": 0.803}, "ωB97M-V_dipole_D": 8.42, "symmetry_number": 4, "searched": {"relaxations by the learned potential": 528, "constitutions ranked by DFT": 29}, "B3LYP-D4_harmonic_wavenumbers_cm⁻¹": "72 80 113 125 168 204 213 221 229 267 270 299 326 341 346 368 383 509 516 532 588 739 765 771 872 914 1579 3761 3766 3770 3772 3773 3839", "B3LYP-D4_atoms_Å": "W 0.000 0.000 0.000; O -0.615 1.216 1.464; O -0.747 2.225 -1.283; O 1.664 1.110 -0.047; O 0.481 -1.448 0.833; O -1.946 -0.289 -0.369; O 0.434 -0.391 -1.915; H -1.568 1.166 1.639; H -0.419 2.153 -2.193; H -1.712 2.185 -1.372; H 1.731 1.743 0.684; H -2.170 -0.674 -1.230; H -0.274 -0.788 -2.445", "its_clusters_with_outer_waters": [{"hydrogen_bonds_given_to_the_outer_waters": 6, "hydrogen_bonds_taken_from_them": 8, "ωB97M-V_charge_on_them_e": -0.31, "B3LYP-D4_bonds_to_the_centre_Å": {"O": [1.747], "OH": [1.989, 1.997, 2.012, 2.03], "H₂O": [2.545]}}, {"hydrogen_bonds_given_to_the_outer_waters": 6, "hydrogen_bonds_taken_from_them": 9, "ωB97M-V_charge_on_them_e": -0.35, "B3LYP-D4_bonds_to_the_centre_Å": {"O": [1.746], "OH": [1.984, 1.996, 2.022, 2.028], "H₂O": [2.519]}}], "the_first_cluster's_B3LYP-D4_atoms_Å": "W 0.000 0.000 0.000; O -0.338 0.384 1.922; O -1.333 2.167 -0.074; O 1.414 1.410 0.017; O 0.934 -1.474 0.076; O -1.889 -0.736 -0.095; O -0.084 0.318 -1.985; H -1.196 0.155 2.334; H -1.278 2.533 -0.988; H -2.280 1.979 0.109; H 1.578 1.793 0.900; H -2.116 -1.072 -0.989; H -0.730 -0.251 -2.443; O -0.043 -3.504 -1.621; H 0.338 -2.838 -1.006; H -0.437 -4.174 -1.041; O 1.804 3.569 -1.627; H 1.706 2.779 -1.036; H 1.671 4.344 -1.035; O 0.205 -3.400 2.052; H -0.758 -3.209 2.023; H 0.571 -2.762 1.408; O -1.913 -1.800 -2.693; H -2.610 -2.217 -3.221; H -1.309 -2.527 -2.402; O -0.632 2.841 -2.663; H -0.425 1.871 -2.561; H 0.221 3.263 -2.391; O -0.467 4.201 1.548; H -0.835 3.482 0.974; H -1.231 4.607 1.985; O 1.239 2.364 2.847; H 0.712 3.130 2.536; H 0.636 1.600 2.656; O 1.292 5.713 0.102; H 0.604 5.245 0.637; H 0.814 6.415 -0.364; O -3.693 1.022 0.752; H -3.142 0.275 0.383; H -4.547 0.980 0.297; O -2.456 -2.545 1.796; H -3.165 -3.136 1.504; H -2.279 -1.930 1.029; O -2.881 -0.161 3.196; H -3.342 0.328 2.484; H -2.852 -1.082 2.855; O -1.386 3.511 -5.210; H -1.125 3.276 -4.285; H -2.252 3.935 -5.121"}, {"species": "[W(OH)₅(H₂O)]⁻", "spin": "triplet", "spins_tried": ["triplet", "singlet"], "ωB97M-V_⟨S²⟩": 2.007, "coordination_number": 6, "shape": "distorted octahedral", "opposite_each_other": ["H₂O and OH", "OH and OH", "OH and OH"], "bonds_to_the_centre": [{"donor": "OH", "B3LYP-D4_lengths_Å": [1.958, 1.998, 1.999, 2.091, 2.094], "ωB97M-V_bond_orders": [0.8, 0.69, 0.69, 0.53, 0.52]}, {"donor": "H₂O", "B3LYP-D4_lengths_Å": [2.318], "ωB97M-V_bond_orders": [0.24]}], "ωB97M-V_charges_e": {"W": 1.71, "OH, on average": -0.57, "H₂O": 0.14}, "ωB97M-V_spin_on_the_centre": 1.84, "most_positive_proton": {"on": "O", "ωB97M-V_charge_e": 0.431, "B3LYP-D4_bond_length_Å": 0.972}, "ωB97M-V_levels_eV": {"highest filled": -6.471, "lowest empty": 0.752}, "ωB97M-V_dipole_D": 8.77, "symmetry_number": 4, "searched": {"relaxations by the learned potential": 1147, "constitutions ranked by DFT": 54}, "B3LYP-D4_harmonic_wavenumbers_cm⁻¹": "96 105 122 130 153 157 182 183 194 203 208 224 277 353 418 433 447 459 486 505 549 587 609 695 697 757 759 788 1554 3732 3736 3748 3750 3792 3797 3815", "B3LYP-D4_atoms_Å": "W 0.000 0.000 0.000; O -2.070 -0.197 0.220; O 2.072 0.241 -0.183; O 0.051 0.303 1.934; O -0.255 -0.382 -2.272; O 0.285 -1.975 -0.116; O -0.160 1.858 -0.717; H -0.530 -2.482 -0.265; H 0.693 2.300 -0.860; H 0.948 0.442 2.282; H 0.314 -1.090 -2.617; H -2.529 -0.355 -0.617; H 2.552 -0.597 -0.121; H -0.048 0.408 -2.799", "its_clusters_with_outer_waters": [{"hydrogen_bonds_given_to_the_outer_waters": 5, "hydrogen_bonds_taken_from_them": 8, "ωB97M-V_charge_on_them_e": -0.4, "B3LYP-D4_bonds_to_the_centre_Å": {"OH": [1.947, 1.987, 2.011, 2.107, 2.116], "H₂O": [2.304]}}, {"hydrogen_bonds_given_to_the_outer_waters": 7, "hydrogen_bonds_taken_from_them": 8, "ωB97M-V_charge_on_them_e": -0.41, "B3LYP-D4_bonds_to_the_centre_Å": {"OH": [1.975, 1.997, 2.037, 2.096, 2.106], "H₂O": [2.213]}}], "the_first_cluster's_B3LYP-D4_atoms_Å": "W 0.000 0.000 0.000; O -2.063 -0.232 0.360; O 2.079 0.185 -0.348; O 0.245 0.179 1.923; O -0.285 -0.283 -2.269; O 0.283 -1.981 -0.208; O -0.414 1.878 -0.500; H -0.531 -2.526 -0.304; H 0.254 2.403 -0.989; H 1.163 0.395 2.184; H 0.440 -0.848 -2.631; H -2.259 -1.002 0.913; H 2.462 -0.686 -0.532; H -0.369 0.518 -2.852; O -3.272 1.943 1.403; H -2.814 1.134 1.043; H -3.295 2.549 0.647; O -0.719 1.910 -3.781; H -1.537 2.161 -3.271; H -0.991 1.798 -4.704; O 1.562 -2.261 -2.600; H 1.195 -3.008 -3.096; H 1.169 -2.336 -1.694; O -1.846 -3.722 -0.783; H -1.168 -4.400 -1.002; H -2.047 -3.257 -1.624; O -3.886 -0.035 -1.567; H -3.228 -0.148 -0.821; H -3.583 -0.695 -2.222; O -2.359 -2.015 -2.943; H -2.279 -2.262 -3.876; H -1.611 -1.398 -2.768; O 3.340 1.738 -2.063; H 2.860 1.124 -1.426; H 3.503 1.205 -2.855; O 0.276 -5.530 -1.088; H 0.926 -5.039 -0.527; H 0.670 -5.543 -1.973; O 1.876 -3.993 0.579; H 1.376 -3.164 0.348; H 2.774 -3.848 0.246; O -2.631 2.426 -1.957; H -3.156 1.593 -1.905; H -1.876 2.263 -1.331; O 3.053 0.953 2.010; H 3.650 0.263 2.334; H 2.795 0.661 1.087; O 1.182 3.405 -2.330; H 0.597 2.974 -2.986; H 1.995 2.845 -2.311"}], "run_times": ["a search by a learned potential (OrbMol-v2, with a cheap continuum), with single points by B3LYP-D4 in C-PCM water in PySCF, 4 runs (3 to 14 atoms): 18 to 216 s each on 8 vCPUs (AMD EPYC, Intel Xeon).", "relaxation of the likeliest forms by B3LYP-D4 in C-PCM water, in PySCF, 8 runs (10 to 14 atoms): 105 to 397 s each on 8 vCPUs (AMD EPYC, Intel Xeon).", "a search by a learned potential (OrbMol-v2, with a cheap continuum), with single points and forces by B3LYP-D4 in C-PCM water in PySCF, 4 runs (13 to 14 atoms): 131 to 284 s each on 8 vCPUs (AMD EPYC, Intel Xeon).", "a search by a learned potential (OrbMol-v2, with a cheap continuum and a closed-shell stand-in for the centre), with single points by B3LYP-D4 in C-PCM water in PySCF (13 atoms): 132 s on 8 vCPUs (AMD EPYC).", "a search by a learned potential (OrbMol-v2, with a cheap continuum and a closed-shell stand-in for the centre), with single points and forces by B3LYP-D4 in C-PCM water in PySCF, 5 runs (11 to 14 atoms): 75 to 223 s each on 8 vCPUs (AMD EPYC, Intel Xeon).", "relaxation of the likeliest forms by B3LYP-D4 in C-PCM water, in PySCF, 4 runs (3 to 11 atoms): 17 to 215 s each on 4 vCPUs (AMD EPYC, Intel Xeon).", "vibrations by B3LYP-D4 in C-PCM water, in PySCF, 5 runs (2 to 11 atoms): 5 to 306 s each on 4 vCPUs (AMD EPYC).", "def2-TZVPD single points in PySCF, in four functionals in SMD water, and in ωB97M-V also in C-PCM and a vacuum, 14 runs (2 to 14 atoms): 5 to 410 s each on 4 vCPUs (AMD EPYC, Intel Xeon).", "vibrations by B3LYP-D4 in C-PCM water, in PySCF, 2 runs (13 to 14 atoms): 185 to 213 s each on 16 vCPUs (AMD EPYC).", "a search of outer waters by a learned potential (OrbMol-v2, with a cheap continuum), 8 runs (46 to 50 atoms): 430 to 1,286 s each on 32 vCPUs (AMD EPYC, Intel Xeon).", "relaxation with outer waters by B3LYP-D4 in C-PCM water, in PySCF, 16 runs (46 to 50 atoms): 689 to 1,928 s each on 16 vCPUs (AMD EPYC, Intel Xeon).", "a search of outer waters by a learned potential (OrbMol-v2, with a cheap continuum), with a closed-shell stand-in for the centre, 8 runs (46 to 50 atoms): 505 to 1,274 s each on 32 vCPUs (AMD EPYC, Intel Xeon).", "def2-TZVPD single points in PySCF, in three functionals in SMD water, 8 runs (46 to 50 atoms): 937 to 1,355 s each on 16 vCPUs (AMD EPYC, Intel Xeon).", "vibrations with outer waters by B3LYP-D4 in C-PCM water, in PySCF, 12 runs (49 to 50 atoms): 1,058 to 2,835 s each on 32 vCPUs (AMD EPYC, Intel Xeon).", "relaxation by B3LYP-D4 in C-PCM water, in PySCF (2 atoms): 17 s on 4 vCPUs (AMD EPYC)."]}